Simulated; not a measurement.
{"reaction": "Hf(NMe2)3(OiPr) → HfH(NMe2)3 + Me2CO", "what": "β-Hydride elimination from OiPr in tris(dimethylamido)(isopropoxo)hafnium, in the gas", "ligands": {"NMe2": "dimethylamido", "OiPr": "isopropoxo"}, "about": "Each species is calculated as one uncharged molecule in vacuum, in its lowest form found, whatever its form in a real solid, liquid or vapour. Molecules are chosen to fill series, and some have never been made.", "series": ["β-Hydride elimination from OiPr in M(NMe2)3(OiPr), in the gas", "β-Hydride elimination from X in Hf(NMe2)3X, in the gas", "β-Hydride elimination from OiPr in Hf(OiPr)Z3, in the gas"], "method": {"program": "The DFT code, in Gaussian basis sets, with all electrons and scalar relativity (X2C).", "structures": "Shapes, conformers and spins were searched with the learned potential OrbMol-v2. The lowest few of each spin were then relaxed in PBE0-D3(BJ), which also gave the harmonic vibrations. That used x2c-TZVPPall on C and H, and the energies' basis on other atoms.", "energies": "Single points on those structures, each with a search for lower electronic states, in x2c-TZVPPall (quadruple zeta from K on) with added diffuse functions, and with no counterpoise correction. Open shells are unrestricted, and so is a singlet where that lowers it. Each species has the spin that is lowest in ωB97M-V, which is the main method. ωB97M(2) is a double hybrid.", "CCSD(T)": "On restricted Hartree–Fock orbitals, in x2c-TZVPPall, plus MP2's change on going to x2c-QZVPPall with added diffuse functions. Hf to Hg instead have cc-pwCVTZ-PP and cc-pwCVQZ-PP, with core potentials. The valence is correlated, with any shells just under it, and the rest is frozen. It isn't extrapolated to a complete basis.", "thermal_terms": "An ideal gas at 1 bar, of rigid rotors with PBE0-D3(BJ)'s unscaled harmonic vibrations. The entropy of modes under about 100 cm⁻¹ is damped by Grimme's formula. Only one conformer counts, so entropies and free energies of floppy molecules are rough. All the methods share these terms, and the spin–orbit shift.", "charges_and_bond_orders": "Intrinsic charges and spin populations come from the DFT code's own form of intrinsic atomic orbitals, and bond orders are Wiberg–Mayer indices in similar orbitals.", "spin_orbit_coupling": "Its shift is that of self-consistent two-component PBE0, in a triple-zeta basis with spin–orbit core potentials on heavy atoms. A light degenerate radical has its first-order lowering instead, and a free F, Cl or Br atom has its hydride's shift plus that lowering (an atom's from the DFT code's built-in PBE atom)."}, "check_against_measurements": "This kind of step is unchecked, as the check had no such case. On 16 measured enthalpies of reductive elimination (of H2, CH4, SiH4 or a halogen, mostly from groups 13 and 14), ωB97M-V is off by a mean of 11 kJ/mol (3.7%), and passes the marks that were set beforehand.", "check_of_the_search": "Of 139 random reactions that were searched again, with 2.5 times the effort and other random starts, 0 of 263 species and 2 of 32 saddles came out over 4 kJ/mol lower. The largest fall in a barrier was 41 kJ/mol (13%). The reaction enthalpies moved by a mean of 0.1 kJ/mol (0.04%). That leaves out 1 whose repeat hadn't ended.", "products_less_reactants": {"enthalpy_at_298_K_kJ_per_mol": {"ωB97M-V": 214.2, "PBE0-D3(BJ)": 218.2, "r²SCAN-D4": 216.8, "ωB97M(2)": 218.0, "CCSD(T)": 227.2}, "agreement": "The 5 values agree on its sign. They span 13 kJ/mol, or 6% of ωB97M-V's.", "its_parts_kJ_per_mol": {"ωB97M-V electronic energy": 234.4, "spin–orbit shift": -0.4, "PBE0-D3(BJ) zero-point energy": -20.4, "heating to 298 K": 0.5}, "PBE0-D3(BJ)_entropy_at_298_K_J_per_mol_K": 166, "ωB97M-V_Gibbs_energy_at_1_bar_kJ_per_mol": {"298 K": 165, "500 K": 129, "700 K": 92}, "D3(BJ)_dispersion's_part_of_PBE0's_value_kJ_per_mol": 14.8}, "barrier": {"path": "One step, in the reactant's spin, in which a hydrogen moves from the ligand's β carbon to the centre, through a four-membered ring. No other mechanism was searched, and one may be faster.", "no_result": "In 32 tries the learned potential OrbMol-v2 found no saddle point that joins these reactants and products. That doesn't show that there is none."}, "species": [{"species": "Hf(NMe2)3(OiPr)", "name": "tris(dimethylamido)(isopropoxo)hafnium", "formula": "C9H25HfN3O", "spin": "singlet", "starts_relaxed": {"by the learned potential": 40, "by DFT, until clearly higher": 2}, "in_PBE0-D3(BJ)": {"bonds_to_the_centre": [{"ligand": "NMe2", "count": 3, "distances_Å": {"Hf–N": 2.034}, "bond_order": 0.96, "relaxed_force_constant_N_per_m": 305, "ligand's_intrinsic_charge_e": -0.34}, {"ligand": "OiPr", "count": 1, "distances_Å": {"Hf–O": 1.93}, "bond_order": 0.97, "relaxed_force_constant_N_per_m": 355, "ligand's_intrinsic_charge_e": -0.38}], "angles_degrees": {"N–Hf–N": [106, 108], "N–Hf–O": [111, 112]}, "centre's_charge_e": {"intrinsic": 1.41, "Bader": 2.5}, "dipole_moment_D": 0.59, "highest_filled_level_eV": -5.83, "orbital_gap_eV": 5.54, "zero_point_energy_kJ_per_mol": 896.0, "entropy_at_298_K_J_per_mol_K": 661, "strongest_harmonic_infrared_bands_[cm⁻¹,km/mol]": [[991, 367], [1223, 511], [1291, 141], [2963, 696], [2995, 350]], "atoms_Å": "Hf 0.000 0.000 0.000; C -2.567 -1.614 0.148; N -1.422 -1.291 -0.669; C -1.479 -1.933 -1.957; H -2.631 -2.692 0.354; H -2.519 -1.099 1.113; H -3.511 -1.318 -0.333; H -0.615 -1.654 -2.564; H -2.385 -1.652 -2.514; H -1.485 -3.029 -1.866; C 0.290 1.641 -2.480; N 0.994 0.721 -1.621; C 2.349 0.500 -2.053; H 0.774 2.628 -2.516; H -0.737 1.799 -2.133; H 0.227 1.270 -3.514; H 2.857 -0.191 -1.378; H 2.928 1.436 -2.078; H 2.388 0.072 -3.065; C 1.489 -2.478 1.258; N 1.361 -1.056 1.075; C 2.332 -0.317 1.846; H 0.734 -3.008 0.674; H 1.365 -2.768 2.312; H 2.477 -2.841 0.939; H 2.237 -0.509 2.925; H 2.214 0.762 1.698; H 3.362 -0.572 1.556; C 0.005 3.046 2.584; C -1.137 2.599 1.690; C -1.502 3.660 0.667; O -0.803 1.409 1.046; H 0.890 3.264 1.980; H -0.261 3.947 3.141; H 0.260 2.261 3.298; H -2.016 2.406 2.320; H -1.812 4.586 1.156; H -2.321 3.313 0.035; H -0.642 3.876 0.029"}}, {"species": "HfH(NMe2)3", "name": "tris(dimethylamido)hydridohafnium", "formula": "C6H19HfN3", "spin": "singlet", "starts_relaxed": {"by the learned potential": 32, "by DFT, until clearly higher": 1}, "in_PBE0-D3(BJ)": {"bonds_to_the_centre": [{"ligand": "H", "count": 1, "distances_Å": {"Hf–H": 1.872}, "bond_order": 0.78, "relaxed_force_constant_N_per_m": 151, "ligand's_intrinsic_charge_e": -0.39}, {"ligand": "NMe2", "count": 3, "distances_Å": {"Hf–N": 2.015}, "bond_order": 1.02, "relaxed_force_constant_N_per_m": 317, "ligand's_intrinsic_charge_e": -0.29}], "angles_degrees": {"H–Hf–N": [107, 108], "N–Hf–N": [111, 112]}, "centre's_charge_e": {"intrinsic": 1.27, "Bader": 2.35}, "dipole_moment_D": 2.06, "highest_filled_level_eV": -6.21, "orbital_gap_eV": 5.93, "zero_point_energy_kJ_per_mol": 656.1, "entropy_at_298_K_J_per_mol_K": 531, "strongest_harmonic_infrared_bands_[cm⁻¹,km/mol]": [[561, 232], [981, 352], [1633, 328], [2972, 527], [3013, 228]], "atoms_Å": "Hf 0.000 0.000 0.000; H -0.229 1.854 0.106; C -0.241 -0.043 -2.903; N 0.678 -0.415 -1.851; C 1.890 -1.005 -2.351; H 0.199 0.689 -3.593; H -0.562 -0.912 -3.495; H -1.146 0.421 -2.488; H 2.434 -0.319 -3.015; H 2.555 -1.274 -1.528; H 1.687 -1.920 -2.926; C 2.643 0.070 1.224; N 1.340 -0.526 1.411; C 1.273 -1.369 2.574; H 3.426 -0.688 1.081; H 2.934 0.696 2.078; H 2.654 0.721 0.340; H 0.275 -1.800 2.680; H 1.499 -0.811 3.494; H 1.990 -2.200 2.515; C -2.663 -1.676 -0.461; N -1.797 -0.849 0.334; C -2.336 -0.572 1.646; H -3.644 -1.207 -0.619; H -2.843 -2.650 0.015; H -2.220 -1.865 -1.441; H -1.659 0.076 2.220; H -3.300 -0.049 1.592; H -2.484 -1.489 2.233"}}, {"species": "Me2CO", "name": "acetone", "formula": "C3H6O", "smiles": "CC(C)=O", "spin": "singlet"}], "run_times": ["search over shapes, conformers and spins, with the learned potential OrbMol-v2, 3 runs (10 to 39 atoms): 17 to 531 s each on 4 vCPUs (AMD EPYC, Intel Xeon).", "PBE0-D3(BJ) relaxations and vibrations, in the DFT code, 2 runs (29 to 39 atoms): 204 to 806 s each on 16 vCPUs (AMD EPYC).", "single points in four functionals, with PBE0's charges and bond orders, in the DFT code, 2 runs (29 to 39 atoms): 120 to 270 s each on 16 vCPUs (AMD EPYC).", "PBE0-D3(BJ) relaxations and vibrations, in the DFT code (10 atoms): 15 s on 4 vCPUs (AMD EPYC).", "single points in four functionals, with PBE0's charges and bond orders, in the DFT code (10 atoms): 29 s on 4 vCPUs (AMD EPYC).", "PBE0 single points without and with spin–orbit coupling, in the DFT code (39 atoms): 29 s on 16 vCPUs (AMD EPYC).", "CCSD(T) in a triple-zeta basis, and MP2 in a quadruple-zeta one, in the DFT code, 2 runs (29 to 39 atoms): 48 to 129 s each on one H200.", "PBE0 single points without and with spin–orbit coupling, in the DFT code (29 atoms): 20 s on 8 vCPUs (AMD EPYC).", "PBE0 single points without and with spin–orbit coupling, in the DFT code (10 atoms): 5 s on 4 vCPUs (AMD EPYC).", "CCSD(T) in a triple-zeta basis, and MP2 in a quadruple-zeta one, in the DFT code (10 atoms): 11 s on 8 vCPUs (AMD EPYC).", "search for the saddle point, with the learned potential OrbMol-v2 (39 atoms): 2,859 s on 4 vCPUs (AMD EPYC)."]}